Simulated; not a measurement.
{"formula": "Y2MoMnSi2C", "space_group": "Cm", "property": "altermagnetism and spin splitting", "method": {"name": "r²SCAN", "program": "dft", "known_error": "Its classing of a given order agreed with a second analysis for all 137 antiferromagnets in our tests, so it is as sure as the calculated order and structure."}, "notes": ["The remaining notes are on the crystal's structure and ground state.", "r²SCAN can give a metal moments that are too large, or that the real one lacks, and can choose the wrong order."], "values": {"is_altermagnet": false, "largest_spin_moment_within_a_sphere_μB": 2.22}, "structure": {"cell": {"a": 10.863, "b": 3.835, "c": 7.048, "beta": 126.08}, "sites": [["Y", "2a", 0, 0, 0], ["Y", "2a", 0.1411, 0, 0.5886], ["Mo", "2a", 0.3667, 0, 0.2129], ["Mn", "2a", 0.7744, 0, 0.3753], ["Si", "2a", 0.4267, 0, 0.6158], ["Si", "2a", 0.7046, 0, 0.9641], ["C", "2a", 0.5741, 0, 0.2955]], "relaxed_in": "r²SCAN", "starting_structure": "a calculated one from the Open Quantum Materials Database"}, "ground_state": {"method": "r²SCAN", "program": "dft", "energy_above_hull_meV_per_atom": 21, "magnetic_order": "antiferromagnetic"}, "notes_on_the_results": {"notes": ["In the calculated order, spins are parallel out to 5.76 Å, and opposed in all of the Mn–Mn pairs at 6.15 Å and in all at 7.05 Å. The real crystal's pattern can be another.", "It isn't an altermagnet, since a translation takes one spin's atoms to the other's, which makes the two spins' bands the same at every k-point. None of the orders that were searched is one."]}}